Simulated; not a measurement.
{"formula": "Sr8Au2Sn", "space_group": "C2/m", "property": "relaxed structure and formation energy", "method": {"name": "r²SCAN", "program": "dft", "known_error": "On alloys and other crystals with few anions or none in our tests, it missed measured formation enthalpies by 0.05 eV per atom and volumes by 1.5% on average. Its competing phases and elements may have used any of our builds. Put on one zero, their energies agreed within 0.13 meV per atom in nine of ten, but about one magnetic run in fifty ended in another state."}, "notes": ["A learned potential took the relaxation's first steps, and DFT finished it. No distortion of lower symmetry was looked for, except any that an order of spins or orbitals brings, so the crystal may be unstable against one.", "The values with spin–orbit coupling rest on a further run, with no atom moved. All the others leave it out.", "The hull is built from a list of measured and predicted phases of these elements, in the same method. Most of those were relaxed by a learned potential and then loosely by DFT, which in a few left the potential's cell as it was.", "In our tests the cohesive energies of 22 transition metals missed by 0.4 eV per atom on average, and a compound carries its elements' errors in proportion.", "The states at the Fermi level are averaged over about 0.1 eV.", "A label such as Sr1 counts that element's sites, in the structure's order.", "The formation energy is relative to fcc Sr (ferromagnetic in r²SCAN, unlike the real metal; the moments lower that metal by about 8 meV per Sr atom), fcc Au and grey Sn.", "Our list of phases has no other structure of this formula, so none was compared.", "r²SCAN puts grey tin, the reference for Sn, about 0.1 eV per atom too far below white tin, the metal (against the real difference in Mehl et al., arXiv:2010.07168). So a metal's formation energy can be about 0.1 eV too high for each Sn atom, as our fit to measured intermetallics also finds, with a wide scatter. That changes its energy above the hull only where elemental Sn is a competing phase."], "structure": {"cell": {"a": 10.037, "b": 14.649, "c": 6.01, "beta": 103.81}, "sites": [["Sr", "4g", 0, 0.241, 0], ["Sr", "4i", 0.3727, 0, 0.1964], ["Sr", "8j", 0.1935, 0.132, 0.586], ["Au", "4h", 0, 0.3156, 0.5], ["Sn", "2a", 0, 0, 0]], "relaxed_in": "r²SCAN", "before_relaxation": {"source": "a calculated one from the Alexandria database", "space_group": "C2/m", "cell": {"a": 9.988, "b": 14.736, "c": 6.106, "beta": 104.37}, "sites": [["Sr", "4g", 0, 0.2389, 0], ["Sr", "4i", 0.3727, 0, 0.1937], ["Sr", "8j", 0.1956, 0.1307, 0.5849], ["Au", "4h", 0, 0.3153, 0.5], ["Sn", "2a", 0, 0, 0]]}}, "values": {"formation_energy_eV_per_atom": -0.43, "energy_above_hull_meV_per_atom": 102, "cohesive_energy_eV_per_atom": 2.65, "band_gap_eV": 0.0, "states_at_fermi_level_per_eV_per_atom": 0.5, "unenhanced_sommerfeld_coefficient_mJ_per_K2_per_mol_of_atoms": 1.18, "density_g_per_cm3": 4.7, "volume_Å3_per_atom": 39.0, "magnetic_order": "none", "formation_energy_with_spin_orbit_eV_per_atom": -0.438, "band_gap_with_spin_orbit_eV": 0.0, "states_at_fermi_level_with_spin_orbit_per_eV_per_atom": 0.49, "dimensions_of_bonding": 3, "is_polar": false, "nearest_neighbours_Å": {"Sr–Au": 3.2, "Sr–Sn": 3.53}, "neighbours": {"Sr1": "2 Au at 3.20 Å (140° apart), 1 Sn at 3.53 Å and 8 Sr (2 at 3.85, 4 at 3.93 and 2 at 4.26 Å)", "Sr2": "2 Au at 3.34 Å, 1 Sn at 3.64 Å and 8 Sr at 3.80 to 4.26 Å", "Sr3": "2 Au at 3.29 and 3.33 Å (109° apart), 8 Sr at 3.77 to 4.16 Å and 2 Sn at 4.00 and 4.08 Å", "Au": "8 Sr at 3.20 to 3.34 Å [square antiprism]", "Sn": "12 Sr at 3.53 to 4.08 Å [cuboctahedron]"}, "lowest_mixture_of_other_formulas": [{"formula": "Sr5Au2", "space_group": "C2/c", "share_of_atoms": 0.636, "formation_energy_eV_per_atom": -0.513, "structure_is_by_analogy": true}, {"formula": "Sr2Sn", "space_group": "Pnma", "share_of_atoms": 0.273, "formation_energy_eV_per_atom": -0.753, "structure_is_from": "the Materials Project"}, {"formula": "Sr", "share_of_atoms": 0.091}], "energy_above_that_mixture_meV_per_atom": 102}, "notes_on_the_results": {"notes": ["No moments survive from a start with parallel spins."]}, "run_times": {"relaxation_and_ground_state": ["The learned potential PET-MAD, first guess at the structure, which DFT may not use (11 atoms): 28 s on 4 vCPUs (AMD EPYC).", "r²SCAN single point, 2 runs (11 atoms): 34 s (96 k-points, light settings) and 49 s (24 k-points, spin-polarised) on 4 vCPUs (Intel Xeon).", "r²SCAN single point (11 atoms, 96 k-points, spin-polarised, light settings): 15 s on 16 vCPUs (AMD EPYC).", "r²SCAN relaxation, 2 runs (11 atoms): 11 s (96 k-points, 6 steps) and 14 s (216 k-points, 3 steps) on 16 vCPUs (AMD EPYC).", "r²SCAN single point with band energies (11 atoms, 135 k-points, bands at 180 k-points): 21 s on 16 vCPUs (Intel Xeon).", "r²SCAN single point with density of states (11 atoms, 45 k-points, 360-point k-mesh for the density of states): 38 s on 16 vCPUs (Intel Xeon).", "r²SCAN+SOC single point with density of states (11 atoms, 45 k-points, 360-point k-mesh for the density of states): 89 s on 16 vCPUs (Intel Xeon).", "Together these used 58 vCPU-minutes."]}}